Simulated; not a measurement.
{"formula": "Rh2B", "space_group": "Pnma", "property": "surface energy and work function", "of": {"face": "(0 0 1)", "termination": "Rh, with RhB at 0.32 Å beneath it as cut"}, "method": {"name": "r²SCAN on a slab", "program": "dft", "known_error": "In our r²SCAN tests, work functions were 0.2 eV too low on average and up to 0.7 (37 faces of 16 crystals), and five elements' mean surface energies within 21% of measurement; compounds' are untested."}, "notes": ["The surface stress is rough: in our test on one face of a metal, it went from 0.8 to 1.9 N/m with the mesh and the thickness.", "The cut breaks 29.8 Rh–Rh (2.66 to 2.99 Å) and 9.9 Rh–B (2.12 Å) bonds per nm², for the two new faces together.", "The slab is bare and stoichiometric. A learned potential (PET-OMat) chose its cut and starting positions, from which r²SCAN relaxed it. A reconstruction may have been missed, and no other thickness was tried."], "caution": "The crystal's structure or ground state is in some doubt; see the notes after the results.", "values": {"surface_energy_J_per_m2": 2.14, "work_function_eV": 4.79, "tensile_surface_stress_averaged_over_directions_N_per_m": 3.0, "outer_atoms_move_out_from_slab_middle_A": {"Rh": -0.01}}, "structure": {"cell": {"a": 5.284, "b": 3.812, "c": 6.836}, "sites": [["Rh", "4c", 0.0017, 0.25, 0.1476], ["Rh", "4c", 0.1204, 0.25, 0.5989], ["B", "4c", 0.227, 0.25, 0.8979]], "relaxed_in": "r²SCAN", "starting_structure": "a calculated one from the Materials Project", "slab": {"atoms": 24, "thickness_A": 13.7, "surface_cell": {"a": 3.81, "b": 5.28, "gamma": 90.0}}}, "ground_state": {"method": "r²SCAN", "program": "dft", "energy_above_hull_meV_per_atom": 83, "magnetic_order": "none"}, "notes_on_the_results": {"notes": ["The remaining notes are on the crystal's structure and ground state.", "The crystal lies 83 meV per atom above another structure of this formula, one from our own calculations in space group P2_1/m."]}, "run_times": {"this_property": ["The learned potential PET-OMat, first guess at the structure, which DFT may not use (12 atoms): 12 s on 4 vCPUs (AMD EPYC).", "The learned potential PET-OMat, screening and relaxations of candidate slabs, 3 runs (at most 112 atoms): from 72 s (1 face) to 7.2 min (12 faces) on 16 vCPUs (AMD EPYC), summing to 9.8 min.", "r²SCAN relaxation in a fixed cell, 3 runs (cell with vacuum): from 24 s (24 atoms, 70 k-points, 6 steps) to 1.8 min (60 atoms, 24 k-points, 7 steps) on 16 vCPUs (AMD EPYC), summing to 2.7 min.", "r²SCAN single point, 6 runs: from 15 s (12 atoms, 1,560 k-points) to 1.7 min (60 atoms, 54 k-points, cell with vacuum) on 16 vCPUs (AMD EPYC), summing to 3.6 min.", "Together these used 4.3 vCPU-hours.", "These runs were for 3 cuts of its faces together."]}}